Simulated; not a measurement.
{"formula": "BaRuGe2", "space_group": "P2_1/m", "property": "plasma frequency and Fermi velocity", "method": {"name": "r²SCAN", "program": "The DFT code and BoltzTraP2 26.3.1", "known_error": "In our tests on 28 metals, its plasma frequencies missed the measured ones by 13% in the median and were mostly too high, most of all in the magnets Fe and FeSn, at 1.7 and 2.6 times the measured."}, "notes": ["BoltzTraP2 interpolated the bands from 852 irreducible k-points. The sums over the Fermi surface are at 300 K, without spin–orbit coupling. The plasma frequency is Drude's, unscreened. All electrons are taken to have one mean free path λ, which isn't calculated. Correlations that make electrons heavier are left out."], "values": {"plasma_frequency_eV": 2.75, "rms_fermi_velocity_1e5_m_per_s": 3.55, "resistivity_times_mean_free_path_1e-16_ohm_m2": 25.2, "lowest_plasma_frequency_eV": 2.34, "highest_plasma_frequency_eV": 2.95, "resistivity_times_mean_free_path_along_best_axis_1e-16_ohm_m2": 22.3, "resistivity_times_mean_free_path_along_worst_axis_1e-16_ohm_m2": 33.3}, "structure": {"cell": {"a": 4.819, "b": 4.451, "c": 8.677, "beta": 104.3}, "sites": [["Ba", "2e", 0.0957, 0.25, 0.1971], ["Ru", "2e", 0.3722, 0.25, 0.6057], ["Ge", "2e", 0.4514, 0.25, 0.8977], ["Ge", "2e", 0.8094, 0.25, 0.502]], "relaxed_in": "r²SCAN", "starting_structure": "a calculated one from the Alexandria database"}, "ground_state": {"method": "r²SCAN", "program": "dft", "energy_above_hull_meV_per_atom": 115, "magnetic_order": "none"}, "notes_on_the_results": {"notes": ["The plasma frequency is 2.95 eV at 14° from the normal to the bc plane, 2.90 along b and 2.34 at 14° from c, with a root mean square of 2.75. On their own k-mesh, these sums have 0.52 states per eV and atom at the Fermi level.", "The resistivity times λ is 22.3 × 10⁻¹⁶ Ω m² along b, 22.6 at 22° from the normal to the bc plane and 33.3 at 3° from [10−1], with a harmonic mean of 25.2."]}, "run_times": {"this_property": ["r²SCAN single point with band energies, 5 runs (8 atoms, 270 k-points): from 9 s (bands at 324 k-points) to 18 s (bands at 852 k-points) on 16 vCPUs (AMD EPYC), summing to 61 s.", "BoltzTraP2, band interpolation and Boltzmann transport, 3 runs (8 atoms, 5 bands): from 4 s (128 irreducible k-points) to 8 s (852 irreducible k-points) on 4 vCPUs (AMD EPYC), summing to 18 s.", "Together these used 17 vCPU-minutes."]}}